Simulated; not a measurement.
{"formula": "Zn2SiO4", "space_group": "I-42d", "property": "point defect", "of": {"defect": "interstitial Zn"}, "method": {"name": "r²SCAN supercell at one k-point, searched from several starting structures in PBEsol, relaxed in VASP, given its energies by single points in our DFT code, corrected for its size, and set against HSE06's band edges", "program": "VASP 6.6.1 for the supercells' structures, with our DFT code for their energies, our DFT code for the band edges and the permittivity, and pydefect 0.10.1 for the correction", "known_error": "This sort of defect wasn't checked systematically, but donors' levels deeper than 0.1 eV were 0.4 eV from measured ones on average, and anion vacancies' 0.6 eV; formation energies were 0.5 eV off for Schottky and Frenkel pairs, nearly all in halides, and a like calculation of neutral oxygen vacancies was 0.8 eV off. All those tests but the oxygen vacancies' had VASP's energies for the supercells, and not our DFT code's. The cells weren't relaxed again in our DFT code, which would usually change the energies only slightly. A capture's relaxation and emission peak are more sensitive to that."}, "notes": ["Charges from +2 to 0 were calculated, in a supercell of 56 atoms whose images lie 9.5 Å apart. There, at one mean-value k-point, away from Γ, VASP relaxed eight defect structures with PBEsol, and then, with r²SCAN, the best at each charge that the defect held. A relaxation stops, often at its first step in the second functional, once it is predicted to gain under 4 meV more in the first or 8 meV in the second, and that gain is counted. One that runs out of steps may have up to 50 meV left. The size correction (after Kumagai and Oba) uses a static permittivity of 8.8 to 9.0 by axis.", "The remaining notes are on the crystal's structure and ground state.", "The measured crystal that matches it was made under high pressure, and may be only metastable at normal pressure.", "A real form can lie above another if it is made at high pressure or temperature. DFT can also misrank two forms, as r²SCAN puts rutile above anatase, and hcp Co above bcc.", "The gap in r²SCAN is typically 20 to 30% too narrow, by our tests."], "caution": "Some of these results are doubtful; see the notes after them.", "values": {"host_band_gap_eV": 4.74, "stable_charges": [2, 1, 0], "further_charges_may_be_stable": true, "transition_levels": [{"charges": "+2/+1", "above_valence_band_eV": 3.86, "below_conduction_band_eV": 0.87}, {"charges": "+1/0", "above_valence_band_eV": 4.1, "below_conduction_band_eV": 0.64}], "formation_energy_with_fermi_level_at_valence_band_top_eV": {"+2": -3.56, "+1": 0.3, "0": 4.4}, "formation_energy_with_fermi_level_in_mid_gap_eV": 1.17, "growth_for_these_energies": {"favours_the_defect": "most", "chemical_potentials_from_elements_at_0_K_eV": {"Zn": 0.0}, "in_equilibrium_with": ["elemental Zn"]}, "opposite_growth": {"chemical_potentials_from_elements_at_0_K_eV": {"Zn": -2.23}, "in_equilibrium_with": ["O₂ gas at 1000 K and 1 bar", "solid SiO₂ from the Materials Project"], "adds_to_formation_energy_eV": 2.23}, "unpaired_electrons": {"+2": 0, "+1": 1, "0": 0}, "capture_of_a_carrier": {"charge_before": 1, "captures": "hole", "zero_phonon_line_eV": 3.86, "relaxation_energy_eV": null, "mean_phonon_energy_meV": null, "huang_rhys_factor": null, "classical_barrier_to_nonradiative_capture_eV": null, "emission_peak_if_radiative_eV": null, "emission_width_at_300_K_eV": null}}, "structure": {"cell": {"a": 7.013, "c": 6.441}, "sites": [["Zn", "8d", 0.3438, 0.25, 0.125], ["Si", "4a", 0, 0, 0], ["O", "16e", 0.0151, 0.693, 0.3921]], "relaxed_in": "r²SCAN", "starting_structure": "a measured one from the Crystallography Open Database"}, "ground_state": {"method": "r²SCAN", "program": "our DFT code", "energy_above_hull_meV_per_atom": 16, "magnetic_order": "none"}, "notes_on_the_results": {"notes": ["Aligned by the mean electrostatic potential, HSE06's valence-band top lies 0.94 eV below r²SCAN's, and its conduction-band bottom 0.39 eV above r²SCAN's, whose gap is 3.41 eV with the supercell's settings. Unless it is said below, a deep level stays put while those edges move, so its depth changes by that edge's shift.", "The formation energies and levels are from single points in our DFT code with r²SCAN, at the same k-point, on the structures that VASP relaxed: the perfect cell's and the defect's at charges of +2, +1 and 0. The elements' energies are our DFT code's too, as the chemical potentials are. The structures, the spins, the orbitals that decide which states count and the relaxation that follows a capture are VASP's. So are r²SCAN's own gap and band edges above, and the energy by which the perfect crystal traps a carrier, which therefore compares only roughly with the energies here.", "At a charge of +2, it has 4 O at 1.92 to 2.14 Å, and one Zn atom has moved 1.3 Å away from it. At a charge of +1, with one unpaired electron and 35% of the atoms' spin on one Zn, it has 3 O at 1.95 to 2.09 Å, and one Zn atom has moved 1.2 Å away from it. At a charge of 0, it has 3 O at 2.05 to 2.32 Å and 4 Zn at 2.31 to 2.49 Å.", "At a charge of +1 the defect can capture a hole from the valence-band top, which frees 3.86 eV. The energy that the atoms then give to phonons is too sensitive to the small forces that were left on the initial structure, so it isn't given, and nor is what follows from it. Any error in HSE06's gap passes into these energies. The hole is taken from its band's edge, though by this method it first traps itself in this crystal, by 0.47 eV, which would lower the zero-phonon line by as much.", "No run was made at a negative charge, since the search stops where PBEsol shows no level of the defect's own for more electrons, so such a state isn't ruled out.", "O₂ is taken as no richer than at 1000 K and 1 bar, and all else is at 0 K. With the Fermi level less than 1.78 eV above the valence-band top its energy is below zero, so it would form until it had pushed the Fermi level back.", "The charge +1 is stable by only 0.12 eV, which is within this method's error, so it may not be stable at all. Each charge's spin was chosen in PBEsol, at a k-point that splits degenerate levels, so a higher one may be the true one. Only its likeliest places were calculated, so a lower one may have been missed. Only the nearest neighbours are listed, so longer bonds may be left out. HSE06 often makes so wide a gap too narrow, by a few tenths of an eV or, in the widest, by over 2 eV, so levels may lie further from one edge or both than is given, and one just inside the true gap may be missed. The edges' error also passes into the formation energies of charged states, and of those with a shallow or localised carrier.", "The remaining notes are on the crystal's structure and ground state.", "The crystal lies 16 meV per atom above another structure of this formula, a measured one (COD 9007627) in space group R-3."]}, "run_times": {"this_property": ["Our DFT code, r²SCAN single point, 5 runs: from 8 s (14 atoms, 4×4×4 k-mesh) to 20 s (57 atoms, 1 k-point, spin-polarised, charged cell) on 4 vCPUs, summing to 63 s.", "Our DFT code, HSE06 single point with band energies (14 atoms, 32 k-points, bands at 1 k-point): 18 s on 16 vCPUs (AMD EPYC).", "Our DFT code, r²SCAN single point with band energies (14 atoms, 5×5×5 k-mesh, bands at 4 k-points): 11 s on 4 vCPUs (AMD EPYC).", "Our DFT code, r²SCAN DFPT Γ-point phonons, permittivity and Born charges with their ground state (14 atoms, 4×4×4 k-mesh, further k-points of its own for the field's response): 22 s on 16 vCPUs (AMD EPYC).", "pydefect, finite-size charge corrections, 10 runs: 2 to 3 s each on 4 vCPUs (Intel Xeon), summing to 21 s.", "Its runs, timed or not, include those on the perfect crystal, and any on an element, but not those behind its hull of competing phases."]}}